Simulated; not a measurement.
{"formula": "MgHgTe2", "space_group": "I-42d", "property": "self-trapping of a carrier as a small polaron", "of": {"carrier": "hole"}, "method": {"name": "r²SCAN+rVV10 supercell at one k-point, searched from several distortions in PBEsol, with the carrier's self-interaction avoided by taking its energy from an orbital of the distorted, neutral cell and its forces from a run with a twentieth of it, and corrected for the cell's size", "program": "VASP 6.6.1, with our DFT code for the permittivities, and pydefect 0.10.1 for the correction", "known_error": "In 34 cases in oxides and halides, of which only three were free holes, it agreed with measurement on whether a carrier traps itself."}, "notes": ["The values leave out spin–orbit coupling.", "The remaining notes are on the crystal's structure and ground state.", "The gap in r²SCAN+rVV10 is typically 20 to 30% too narrow, by our tests.", "With spin–orbit coupling a gap in r²SCAN+rVV10 is usually too narrow, so it needn't be nearer the real one than the gap without."], "caution": "Some of these results are doubtful; see the notes after them.", "structure": {"cell": {"a": 6.464, "c": 13.029}, "sites": [["Mg", "4a", 0, 0, 0], ["Hg", "4b", 0, 0, 0.5], ["Te", "8d", 0.2431, 0.25, 0.125]], "relaxed_in": "r²SCAN+rVV10", "starting_structure": "a calculated one from the Alexandria database"}, "values": {"trapping_energy_eV": 0.0}, "ground_state": {"method": "r²SCAN+rVV10", "program": "our DFT code", "energy_above_hull_meV_per_atom": 15, "magnetic_order": "none"}, "notes_on_the_results": {"notes": ["The supercell has 48 atoms, and its images lie 12.1 Å apart. In that cell, at one mean-value k-point, away from Γ, VASP relaxed four starting distortions with PBEsol, and then with r²SCAN+rVV10 the lowest that stayed localised and the likeliest that didn't. In r²SCAN+rVV10, at that k-point, the undistorted cell's highest filled orbital is 81% on Te and 17% on Hg, counting only what lies within spheres about the atoms.", "No self-trapped hole was found. Held on a single Te (one with 2 Hg and 2 Mg neighbours), it costs 0.26 eV more than a free hole at the valence-band top, and is on the verge of spreading out. So the trapping energy is given as 0. A large polaron, wider than the cell, isn't ruled out.", "A starting distortion around a single atom was calculated for Te, and for no other element. The valence-band top is mixed with Hg's 5d levels, which r²SCAN+rVV10 puts too high. That favours a free hole, so a hole that would trap itself may have been missed.", "Another form of this crystal is 3 meV per atom lower, so this one may be unstable to a distortion that this supercell can't hold."]}, "run_times": {"this_property": ["Our DFT code, r²SCAN single point, 2 runs (8 atoms): 9 s (32 k-points) and 13 s (147 k-points) on 4 vCPUs (AMD EPYC).", "Our DFT code, r²SCAN single point with band energies, 2 runs (8 atoms, 32 k-points): 9 s (bands at 3 k-points) and 13 s (bands at 39 k-points) on 4 vCPUs (AMD EPYC).", "Our DFT code, r²SCAN DFPT Γ-point phonons, permittivity and Born charges with their ground state (8 atoms, 75 k-points, further k-points of its own for the field's response): 32 s on 16 vCPUs (AMD EPYC).", "pydefect, finite-size charge corrections, 4 runs: 3 to 4 s each on 4 vCPUs (AMD EPYC), summing to 15 s."]}}